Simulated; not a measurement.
{"formula": "Ba3P2S8", "space_group": "R-3m", "property": "orbital make-up of the electronic states", "method": {"name": "r²SCAN+rVV10, with Löwdin's projections of the states", "program": "our DFT code", "known_error": "In our tests on 61 crystals, our DFT code and VASP agreed within 0.05 eV on a centre and 1 point on a share nine times in ten, but another choice of orbitals often changes a share by 10 to 60% of itself, and typically moves a centre by 0.1 eV, or by 0.3 for an early metal's d and 0.7 for a metal's p."}, "notes": ["Our DFT code projects the states on free atoms' orbitals, made orthogonal by Löwdin's method, and our own script averages over energy, so counts and shares are approximate.", "A shell's centre is the mean energy of the middle 80% of its filled states, over all its element's atoms, and its marks are the means around their 10% and 90% points. Its count includes its share of the bonds, so a formally empty shell has one too.", "Energies are from the valence-band top, and states are counted down to −17 eV. A shell may have gaps between its marks, so its centre is a mean and needn't be a level. Weight in a distant band can pull a mark far out, and the centre too.", "The shares of the highest filled and the lowest empty state are means over any states that are degenerate with them. Those within 0.3 eV can differ, since a flatter band nearby can outweigh that state.", "The rest of the states lies in shells that aren't named, such as most elements' outer s, or in no orbital, as between the atoms. Most metals' empty p shells aren't projected on, so their neighbours' counts and shares take in part of that weight.", "The empty d shell of Ba is projected on for the shares, and not for the counts.", "The d shell of Ba is wide enough to take in part of the neighbours' states, so its weight in the filled states can be too high.", "These states are calculated without spin–orbit coupling, which would split Ba 5p.", "The remaining notes are on the crystal's structure and ground state.", "The gap in r²SCAN+rVV10 is typically 20 to 30% too narrow, by our tests."], "caution": "The crystal's structure or ground state is in some doubt; see the notes after the results.", "values": {"filled_shells": {"Ba 5p": {"electrons_per_atom": 6.0, "centre_eV": -12.23, "lower_mark_eV": -13.0, "upper_mark_eV": -11.7}, "P 3p": {"electrons_per_atom": 2.8, "centre_eV": null, "lower_mark_eV": null, "upper_mark_eV": -4.4}, "S 3p": {"electrons_per_atom": 4.9, "centre_eV": -2.12, "lower_mark_eV": -5.8, "upper_mark_eV": -0.4}}, "shares_within_0.3_eV_of_the_valence_band_top_percent": {"S 3p": 95, "Ba 5d": 3, "the rest": 2}, "shares_within_0.3_eV_of_the_conduction_band_bottom_percent": {"S 3p": 31, "Ba 5d": 26, "P 3p": 4, "the rest": 39}, "shares_of_the_highest_filled_state_percent": {"S 3p": 97, "Ba 5d": 1, "the rest": 2}, "shares_of_the_lowest_empty_state_percent": {"S 3p": 30, "Ba 5d": 29, "P 3p": 3, "the rest": 39}}, "structure": {"cell": {"a": 6.585, "c": 26.016}, "sites": [["Ba", "3a", 0, 0, 0], ["Ba", "6c", 0, 0, 0.2129], ["P", "6c", 0, 0, 0.4093], ["S", "6c", 0, 0, 0.3316], ["S", "18h", 0.1644, 0.8356, 0.1019]], "relaxed_in": "r²SCAN+rVV10", "starting_structure": "a calculated one from the Open Quantum Materials Database"}, "ground_state": {"method": "r²SCAN+rVV10", "program": "our DFT code", "energy_above_hull_meV_per_atom": 41, "magnetic_order": "none"}, "notes_on_the_results": {"notes": ["Part of P 3p lies far down, among the s bands, which pull its lower mark down to −13.0 eV, and can pull its centre too, which comes out at −7.70 eV, so neither is given as a value.", "The highest energy at which Ba 5p holds most of the states is −11.45 eV, and the next band begins 2.80 eV above that.", "The remaining notes are on the crystal's structure and ground state.", "The crystal lies 41 meV per atom above another structure of this formula, one from the Materials Project in space group P2_1/c."]}, "run_times": {"this_property": ["Our DFT code, r²SCAN+rVV10 single point with density of states, 2 runs (13 atoms, 5×5×5 k-mesh, 10×10×10 k-mesh for the density of states): 21 to 25 s each on 16 vCPUs (AMD EPYC).", "Of these, the runs added for the analysis of the shells (methods run: r²SCAN+rVV10) used 5.6 vCPU-minutes.", "Of these, the runs added for the analysis of the band edges (methods run: r²SCAN+rVV10) used 6.7 vCPU-minutes.", "A calculation may also rest on runs that weren't added for it."]}}